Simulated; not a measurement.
{"formula": "VCr2Ru5", "space_group": "Fmm2", "property": "magnetic moments under pressure", "method": {"name": "r²SCAN, from cells of slightly less and more volume with the shape and atoms relaxed, at 0 K", "program": "dft", "known_error": "In our tests of r²SCAN on three strongly magnetic metals, the net moment's fall with pressure was within 12% of the measured one in two of them, but three times too small in YFe₂, and in 29 crystals whose d ln m/d ln V was 1 or more, another meta-GGA found no magnetic order in half, and typically differed by a factor of two in the rest."}, "notes": ["The remaining notes are on the crystal's structure and ground state.", "r²SCAN puts the magnetic metals Cr, Fe and Co too low in energy beside many of their compounds, so one that has been made can seem unstable, most of all where that element is among its competing phases.", "r²SCAN can give a metal moments that are too large, or that the real one lacks, and can choose the wrong order."], "values": {"log_moment_slope_with_log_volume": 1.88, "hydrostatic_bulk_modulus_GPa": 251}, "structure": {"cell": {"a": 5.424, "b": 8.557, "c": 9.191}, "sites": [["V", "4a", 0, 0, 0], ["Cr", "8c", 0, 0.2441, 0.32], ["Ru", "4a", 0, 0, 0.4909], ["Ru", "8b", 0.25, 0.25, 0.0688], ["Ru", "8d", 0.2458, 0, 0.749]], "relaxed_in": "r²SCAN", "starting_structure": "a calculated one from the Alexandria database"}, "ground_state": {"method": "r²SCAN", "program": "dft", "energy_above_hull_meV_per_atom": 86, "magnetic_order": "antiferromagnetic"}, "notes_on_the_results": {"notes": ["With 2% less and more volume (steps of 0.02 in ln V), and the shape and atoms relaxed, in the same magnetic order, the pressure changes by +5.25 and −4.78 GPa, which is a bulk modulus of 251 GPa. Each 1% of volume changes a by 0.33%, b by 0.33% and c by 0.33%.", "The integral of the spin density's size, which is 0.77 μB per atom, changes by −3.85% when squeezed and by +3.68% when stretched, so d ln m/d ln V is 1.88."]}, "run_times": {"this_property": ["r²SCAN relaxation in a fixed cell, 8 runs (8 atoms, 864 k-points, spin-polarised): from 33 s (2 steps) to 99 s (4 steps) on 16 vCPUs (AMD EPYC), summing to 7.4 min."]}}